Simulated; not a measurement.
{"formula": "PdPt9In2", "space_group": "P4/mmm", "property": "relaxed structure and formation energy", "method": {"name": "r²SCAN", "program": "our DFT code", "known_error": "On alloys and other crystals with few anions or none in our tests, it missed measured formation enthalpies by 0.05 eV per atom and volumes by 1.5% on average. Its competing phases and elements may have used any of our builds. Put on one zero, their energies agreed within 0.13 meV per atom in nine of ten, but about one magnetic run in fifty ended in another state."}, "notes": ["A learned potential took the relaxation's first steps, and DFT finished it. No distortion of lower symmetry was looked for, except any that an order of spins or orbitals brings, so the crystal may be unstable against one.", "The values with spin–orbit coupling rest on a further run, with no atom moved. All the others leave it out. In our tests on six compounds, our DFT code and VASP differed by 0.01 eV per atom on average in the coupling's effect on the formation energy.", "The hull is built from a list of measured and predicted phases of these elements, in the same method. Most of those were relaxed by a learned potential and then loosely by DFT, which in a few left the potential's cell as it was.", "In our tests the cohesive energies of 22 transition metals missed by 0.4 eV per atom on average, and a compound carries its elements' errors in proportion.", "The states at the Fermi level are averaged over about 0.1 eV.", "A label such as Pt1 counts that element's sites, in the structure's order.", "The formation energy is relative to fcc Pd (ferromagnetic in r²SCAN, unlike the real metal; the moments lower that metal by about 10 meV per Pd atom), fcc Pt and tetragonal In.", "Our list of phases has no other structure of this formula, so none was compared."], "values": {"formation_energy_eV_per_atom": -0.292, "energy_above_hull_meV_per_atom": 11, "cohesive_energy_eV_per_atom": 5.29, "band_gap_eV": 0.0, "states_at_fermi_level_per_eV_per_atom": 0.99, "unenhanced_sommerfeld_coefficient_mJ_per_K2_per_mol_of_atoms": 2.33, "density_g_per_cm3": 18.27, "volume_Å3_per_atom": 15.85, "magnetic_order": "none", "formation_energy_with_spin_orbit_eV_per_atom": -0.269, "band_gap_with_spin_orbit_eV": 0.0, "states_at_fermi_level_with_spin_orbit_per_eV_per_atom": 0.93, "dimensions_of_bonding": 3, "is_polar": false, "nearest_neighbours_Å": {"Pd–Pt": 2.78, "Pt–Pt": 2.78, "Pt–In": 2.82}, "neighbours": {"Pd": "12 Pt (8 at 2.78 and 4 at 2.83 Å) [cuboctahedron]", "Pt1": "8 Pt at 2.78 Å and 4 Pd at 2.83 Å [cuboctahedron]", "Pt2": "8 Pt at 2.83 Å and 4 In at 2.84 Å [cuboctahedron]", "Pt3": "8 Pt at 2.83 Å and 4 In at 2.83 Å [cuboctahedron]", "Pt4": "2 Pd at 2.78 Å, 8 Pt (2 at 2.78 and 6 at 2.83 Å) and 2 In at 2.82 Å [cuboctahedron]", "In": "12 Pt (4 at 2.82, 4 at 2.83 and 4 at 2.84 Å) [cuboctahedron]"}, "shortest_distances_of_other_pairs_Å": {"Pd–In": 3.92}, "lowest_mixture_of_other_formulas": [{"formula": "Pt3In", "space_group": "Pm-3m", "share_of_atoms": 0.5, "formation_energy_eV_per_atom": -0.433, "structure_is_from": "the Materials Project"}, {"formula": "Pd2Pt6In", "space_group": "P4_2/mnm", "share_of_atoms": 0.375, "formation_energy_eV_per_atom": -0.23, "structure_is_by_analogy": true}, {"formula": "Pt", "share_of_atoms": 0.125}], "energy_above_that_mixture_meV_per_atom": 11}, "structure": {"cell": {"a": 4.003, "c": 11.865}, "sites": [["Pd", "1a", 0, 0, 0], ["Pt", "1c", 0.5, 0.5, 0], ["Pt", "2e", 0, 0.5, 0.5], ["Pt", "2h", 0.5, 0.5, 0.3311], ["Pt", "4i", 0, 0.5, 0.1629], ["In", "2g", 0, 0, 0.3302]], "relaxed_in": "r²SCAN", "before_relaxation": {"source": "a calculated one from the Alexandria database", "space_group": "P4/mmm", "cell": {"a": 4.025, "c": 12.025}, "sites": [["Pd", "1a", 0, 0, 0], ["Pt", "1c", 0.5, 0.5, 0], ["Pt", "2e", 0, 0.5, 0.5], ["Pt", "2h", 0.5, 0.5, 0.3315], ["Pt", "4i", 0, 0.5, 0.1627], ["In", "2g", 0, 0, 0.3303]]}}, "notes_on_the_results": {"notes": ["The relaxed crystal is itself among the listed phases, one from Alexandria.", "No lower state came from starting with parallel or opposed spins. The first, coarse run had moments, which died in the relaxation."]}, "run_times": {"relaxation_and_ground_state": ["The learned potential PET-MAD, first guess at the structure, which DFT may not use (12 atoms): 31 s on 4 vCPUs (AMD EPYC).", "Our DFT code, r²SCAN single point, 16 runs (12 atoms): from 11 s (196 k-points, light settings) to 31 s (243 k-points, spin-polarised, light settings) on 4 vCPUs (AMD EPYC), summing to 5.7 min.", "Our DFT code, r²SCAN single point, 5 runs (spin-polarised, light settings): from 10 s (12 atoms, 243 k-points) to 68 s (24 atoms, 98 k-points) on 16 vCPUs (AMD EPYC), summing to 2.1 min.", "Our DFT code, r²SCAN relaxation, 3 runs (12 atoms, 4 steps): from 13 s (486 k-points) to 23 s (196 k-points, spin-polarised) on 16 vCPUs (AMD EPYC), summing to 54 s.", "Our DFT code, r²SCAN single point with band energies (12 atoms, 256 k-points, bands at 115 k-points): 16 s on 16 vCPUs (AMD EPYC).", "Our DFT code, r²SCAN single point with density of states (12 atoms, 147 k-points, 1,176-point k-mesh for the density of states): 12 s on 16 vCPUs (AMD EPYC).", "Our DFT code, r²SCAN+SOC single point with density of states (12 atoms, 147 k-points, 1,176-point k-mesh for the density of states): 37 s on 16 vCPUs (AMD EPYC).", "Together these used 91 vCPU-minutes."]}}